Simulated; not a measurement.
{"what": "The passage of one H₂S molecule from the gas through monolayer 1H-MoS₂ with a vacancy of one Mo and all its six S neighbours.", "series": ["Gases through monolayer 1H-MoS₂ with a vacancy of one Mo and all its six S neighbours (the gas changes)", "H₂S through openings in monolayer 1H-MoS₂ (the opening changes)", "H₂S through sheets with a vacancy of one metal and all its six chalcogen neighbours (the sheet changes)"], "method": "Plane-wave PAW DFT in VASP 6.6.1, with Gaussian smearing of 0.01 eV, and a correction of the energy for the cell's dipole. Structures, and every value that names no other method, are from r²SCAN+rVV10 on Γ alone, at its own lattice constant. Structures, paths and vibrations are on quicker settings (450 eV, coarser grids and softer datasets), and the values under energies are single points at 500 eV. At each minimum and top the next lower total moment was tried too. So was the next higher, if the free guest and the empty sheet have that much, if moments were opposed, or if the gap for turning a spin was under 1.2 eV. Where a low-lying state had two or more unpaired electrons on separate atoms, one start with those opposed was tried as well. The values of HSE06+D3(BJ), rev-vdW-DF2, RPBE+D3(0) are single points at those structures, from r²SCAN+rVV10's lowest spin state and any of another total within 0.4 eV, and not their own minima or saddles. D3 is added by the library dftd3, with no three-body term. Each value under energies includes the change that r²SCAN+rVV10 gave on a shifted 2×2 k-mesh. The periodic cell is neutral, with one guest, and the sheet free-standing, with no substrate or field. Spin is collinear, with no spin–orbit coupling. Energies are static, with no zero-point or thermal terms, except where they say so.", "search": "The learned potential PET-MAD-S 1.6 proposed the structures. It relaxed the gas from 36 random places and turns within the sheet, each at a fixed height and within 3.4 Å of the defect's middle, and from ten above it. From 3 of the lowest of those in which the gas and the sheet stayed whole, it pulled the gas out to both sides, which gave no whole way through. For its well, r²SCAN+rVV10 also relaxed the gas from just over that middle, in two turns. Minima were relaxed in r²SCAN+rVV10 with every atom free and the cell fixed. No way was tried on which the gas comes out in pieces or changes atoms with the sheet, and reactions weren't searched for, so a lower route or minimum may exist.", "lab_check": "This kind missed four of its five marks against measurements, in r²SCAN+rVV10, one of them only for want of two rates. The barriers out of bilayer silica's cage for Ar, Kr and Xe are 1% under, 11% over and 22% over those that we infer from release temperatures on Ru (Zhong et al., Adv. Funct. Mater. 29, 1806583), so their rise from Ar to Xe is 57% too steep. Ten wells on graphene are 19% deeper in all than values scaled from graphite's, and neon's twice as deep. Three wells' heights are within 4%. Of twelve measured limits on rates through perfect sheets, ten are met, and for two we have no rate. We found no measured barrier for a known vacancy, boundary or hole, so those are unchecked.", "known_errors": "The search can miss a lower path or minimum. Eight random cases were searched again, harder and from another seed: seven gave the same within 2 meV, and one a top 16% higher. In cells 1.8 times as large, three cases on graphene and h-BN had tops and wells within 7%. The other functionals are at the main one's lattice constant, so part of their spread is strain. In graphene and h-BN, RPBE gains about 0.8 eV for each Å by which the sheet's bonds lengthen in all, which can be most of a low barrier, and rev-vdW-DF2 a third of that. On the chalcogenides that turns the relaxations' noise into up to 0.01 eV, or all of helium's well. ", "definitions": "Energies count from the free, relaxed gas and the empty sheet, unless they say otherwise. The path runs from above the sheet to below it. A height is that of the gas's centre of mass over the sheet's middle plane, as that lies about the opening. A well is a minimum in which the gas is whole, and none of its atoms lies within 1.2 times their covalent radii's sum of one of the sheet's. A minimum that fails that test counts as bonded, but for a noble gas's. The energy that is simply called the well's is that of the lowest before the path's first hump, or where the faces are alike, of any deeper one after its last, whose mirror image would come first. One within the opening is any between the first and last humps, and can lie outside the sheet. The contacts are the shortest, and the tightest for the atoms' covalent radii, and needn't be whole shells. An element's widening is the mean move, away from the gas and within the sheet's plane, of its atom that is nearest to the gas and any up to 0.3 Å further. A tilt is the angle of the line from its S to the mean of its H from the upward normal.", "doubts": ["Some of these results are doubtful; see the notes after them."], "empty_sheet": {"cell": "Mo26S48", "lattice_constant_A": 3.176, "faces_are_alike": true, "widest_straight_channel_radius_to_the_nuclei_A": 3.09, "cell_moment_muB": {"r²SCAN+rVV10": 6.0, "HSE06+D3(BJ)": 6.0, "rev-vdW-DF2": 6.0, "RPBE+D3(0)": 6.0}, "largest_opposed_moments_in_the_atoms'_spheres_muB": {"HSE06+D3(BJ)": [1.12, -0.21]}, "gap_between_the_cells_levels_at_Γ_eV": {"r²SCAN+rVV10": 0.27, "HSE06+D3(BJ)": 0.69}, "about": "It was relaxed from the lowest form that an earlier search, in our DFT code, had found from starts near the plain cut. One whose atoms have hopped to other sites could be lower.", "largest_move_as_the_opening_relaxed_A": 0.31}, "free_gas": {"bonds_A": ["S–H 1.340", "S–H 1.340"], "moment_muB": 0}, "outcome": "There is no barrier to give, as the learned potential found no way on which the gas came through whole and left the sheet's atoms in their places. DFT didn't test that. The search met a minimum in which the gas has broken, 3.55 eV under the free gas in r²SCAN+rVV10, which includes any change in the sheet's own form. The barrier to that wasn't calculated.", "energies": {"bonded_minimum_over_the_free_gas_eV": {"r²SCAN+rVV10": -3.55, "HSE06+D3(BJ)": -4.05, "rev-vdW-DF2": -3.57, "RPBE+D3(0)": -3.31}}, "bonded_minimum": {"height_A": -1.41, "from_the_axis_A": 1.39, "tilt_degrees": 100, "own_bonds_A": ["S–H 1.358", "S–H 2.923"], "closest_contacts_A": ["S to Mo 2.43", "S to Mo 2.44", "H to Mo 1.85", "H to Mo 1.87"], "bader_charge_e": -0.83, "largest_move_of_a_sheet_atom_A": 0.25, "cell_moment_muB": {"r²SCAN+rVV10": 2.0, "HSE06+D3(BJ)": 2.0, "rev-vdW-DF2": 2.0, "RPBE+D3(0)": 2.0}, "largest_opposed_moments_in_the_atoms'_spheres_muB": {"r²SCAN+rVV10": [0.62, -0.37], "HSE06+D3(BJ)": [0.86, -0.59], "rev-vdW-DF2": [0.47, -0.2], "RPBE+D3(0)": [0.52, -0.26]}, "gap_between_the_cells_levels_at_Γ_eV": {"r²SCAN+rVV10": 0.44, "HSE06+D3(BJ)": 0.96}}, "structures": {"about": "Cartesian positions in Å, from r²SCAN+rVV10, of the guest and then of 24 of the sheet's atoms about its way.", "cell": [[14.29, 8.25, 0.0], [-14.29, 8.25, 0.0], [0.0, 0.0, 17.0]], "empty": ["Mo 3.09 -0.19 0.00", "S 4.69 -0.92 1.57", "S 4.69 -0.92 -1.57", "Mo -4.65 2.69 0.00", "S -2.93 1.67 1.52", "S -2.93 1.67 -1.52", "Mo -1.40 2.75 0.00", "S -1.55 4.52 1.56", "S -1.55 4.52 -1.56", "Mo 1.40 2.75 0.00", "S 2.93 1.67 1.52", "S 2.93 1.67 -1.52", "Mo 0.00 5.49 0.00", "S 1.55 4.52 1.56", "S 1.55 4.52 -1.56", "Mo 4.65 2.69 0.00", "Mo -1.74 -2.59 0.00", "S 0.00 -3.36 1.51", "S 0.00 -3.36 -1.51", "Mo 1.74 -2.59 0.00", "S -3.16 -3.60 1.58", "S -4.69 -0.92 1.57", "S -4.69 -0.92 -1.57", "Mo -3.09 -0.19 0.00"], "bonded_minimum": ["S -0.02 1.43 -1.42", "H -0.03 2.16 -2.56", "H 1.60 -0.89 -0.68", "Mo 3.14 -0.07 -0.01", "S 4.70 -0.91 1.57", "S 4.73 -0.92 -1.55", "Mo -4.73 2.71 0.01", "S -3.05 1.72 1.54", "S -3.16 1.74 -1.58", "Mo -1.59 2.68 -0.05", "S -1.55 4.49 1.53", "S -1.60 4.51 -1.59", "Mo 1.58 2.67 -0.06", "S 3.06 1.73 1.54", "S 3.16 1.74 -1.58", "Mo 0.00 5.44 -0.04", "S 1.55 4.49 1.52", "S 1.59 4.50 -1.59", "Mo 4.73 2.71 0.01", "Mo -1.63 -2.60 -0.01", "S -0.01 -3.43 1.54", "S 0.00 -3.43 -1.54", "Mo 1.62 -2.61 0.00", "S -3.12 -3.59 1.56", "S -4.69 -0.91 1.55", "S -4.72 -0.92 -1.57", "Mo -3.13 -0.08 -0.02"]}, "notes_on_the_results": {"doubts": ["3 of the proposed minima didn't relax in DFT, and could be lower."]}, "run_times": ["r²SCAN+rVV10 relaxations of the perfect sheet's unit in VASP, at eight lattice constants (3 atoms): 1,317 s on 8 vCPUs (AMD EPYC).", "r²SCAN+rVV10 relaxation in VASP, with any trials of other spin states, 5 runs (74 to 77 atoms): 6,761 to 23,972 s each on 32 vCPUs (AMD EPYC).", "r²SCAN+rVV10 relaxation in VASP, with any trials of other spin states (3 atoms): 152 s on 8 vCPUs (AMD EPYC).", "a search for resting places and paths, by the learned potential PET-MAD-S 1.6 (77 atoms): 593 s on 8 vCPUs (Intel Xeon).", "single points in VASP, with any trials of other spin states, by r²SCAN+rVV10, rev-vdW-DF2, RPBE+D3(0), 2 runs (74 to 77 atoms): 22,888 to 23,780 s each on 16 vCPUs (AMD EPYC).", "single points in VASP, with any trials of other spin states, by r²SCAN+rVV10, HSE06+D3(BJ), 2 runs (74 to 77 atoms): 31,167 to 31,168 s each on 32 vCPUs (AMD EPYC, Intel Xeon).", "the guest's vibrations by finite differences, in r²SCAN+rVV10, in VASP (3 atoms): 660 s on 8 vCPUs (AMD EPYC).", "single points in VASP, with any trials of other spin states, by r²SCAN+rVV10, rev-vdW-DF2, RPBE+D3(0) (3 atoms): 246 s on 8 vCPUs (Intel Xeon).", "single points in VASP, with any trials of other spin states, by r²SCAN+rVV10, HSE06+D3(BJ) (3 atoms): 149 s on 8 vCPUs (Intel Xeon).", "single points in VASP, with any trials of other spin states, by r²SCAN+rVV10 (3 atoms): 59 s on 8 vCPUs (AMD EPYC)."]}